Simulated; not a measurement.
{"formula": "CuInI3Br", "space_group": "P1", "property": "orbital make-up of the electronic states", "method": {"name": "r²SCAN+rVV10, with Löwdin's projections of the states", "program": "our DFT code", "known_error": "In our tests on 61 crystals, our DFT code and VASP agreed within 0.05 eV on a centre and 1 point on a share nine times in ten, but another choice of orbitals often changes a share by 10 to 60% of itself, and typically moves a centre by 0.1 eV, or by 0.3 for an early metal's d and 0.7 for a metal's p."}, "notes": ["Our DFT code projects the states on free atoms' orbitals, made orthogonal by Löwdin's method, and our own script averages over energy, so counts and shares are approximate.", "A shell's centre is the mean energy of the middle 80% of its filled states, over all its element's atoms, and its marks are the means around their 10% and 90% points. Its count includes its share of the bonds, so a formally empty shell has one too.", "The shares of the highest filled and the lowest empty state are means over any states that are degenerate with them. Those within 0.3 eV can differ, since a flatter band nearby can outweigh that state.", "The rest of the states lies in shells that aren't named, such as most elements' outer s, or in no orbital, as between the atoms. Most metals' empty p shells aren't projected on, so their neighbours' counts and shares take in part of that weight.", "These states are calculated without spin–orbit coupling, which would split Br 4p, I 5p and In 5p.", "The remaining notes are on the crystal's structure and ground state.", "r²SCAN binds monovalent Cu in halides too weakly against divalent Cu and the metal, by 0.3 to 0.5 eV for each Cu atom in our tests against measurement. So it makes the real CuCl, CuBr and CuI unstable, and halides with less Cu too stable.", "r²SCAN+rVV10 puts Cu's and Ag's filled d levels too high, so such a compound's gap is typically 1 to 2 eV too narrow, and can close.", "With spin–orbit coupling a gap in r²SCAN+rVV10 is usually too narrow, so it needn't be nearer the real one than the gap without."], "values": {"filled_shells": {"Cu 3d": {"electrons_per_atom": 9.8, "centre_eV": -0.9, "lower_mark_eV": -2.7, "upper_mark_eV": -0.2}, "In 5s": {"electrons_per_atom": 1.1, "centre_eV": -6.64, "lower_mark_eV": -13.3, "upper_mark_eV": -4.2}, "In 5p": {"electrons_per_atom": 1.6, "centre_eV": null, "lower_mark_eV": null, "upper_mark_eV": -2.0}, "I 5p": {"electrons_per_atom": 5.2, "centre_eV": -2.54, "lower_mark_eV": -4.4, "upper_mark_eV": -0.7}, "Br 4p": {"electrons_per_atom": 5.4, "centre_eV": -3.15, "lower_mark_eV": -4.9, "upper_mark_eV": -1.4}}, "shares_within_0.3_eV_of_the_valence_band_top_percent": {"Cu 3d": 60, "I 5p": 32, "Br 4p": 5, "In 5p": 1, "the rest": 2}, "shares_within_0.3_eV_of_the_conduction_band_bottom_percent": {"In 5s": 43, "I 5p": 36, "Br 4p": 9, "Cu 3d": 2, "In 5p": 1, "the rest": 10}, "shares_of_the_highest_filled_state_percent": {"Cu 3d": 50, "I 5p": 42, "Br 4p": 6, "In 5p": 1, "the rest": 1}, "shares_of_the_lowest_empty_state_percent": {"In 5s": 43, "I 5p": 32, "Br 4p": 8, "Cu 3d": 1, "the rest": 16}}, "structure": {"cell": {"a": 5.999, "b": 6.06, "c": 7.201, "alpha": 114.47, "beta": 113.53, "gamma": 90.4}, "sites": [["Cu", "1a", 0, 0, 0], ["In", "1a", 0.2436, 0.7503, 0.5078], ["I", "1a", 0.3847, 0.3594, 0.2444], ["I", "1a", 0.6381, 0.1468, 0.7668], ["I", "1a", 0.8483, 0.8759, 0.2395], ["Br", "1a", 0.1189, 0.6381, 0.765]], "relaxed_in": "r²SCAN+rVV10", "starting_structure": "a calculated one from the Open Quantum Materials Database"}, "ground_state": {"method": "r²SCAN+rVV10", "program": "our DFT code", "energy_above_hull_meV_per_atom": 23, "magnetic_order": "none"}, "notes_on_the_results": {"notes": ["Part of In 5p lies far down, among the s bands, which pull its lower mark down to −13.5 eV, and can pull its centre too, which comes out at −5.82 eV, so neither is given as a value.", "Energies are from the valence-band top, and states are counted down to −12 eV, or −17 for In 5s, In 5p, I 5p and Br 4p. A shell may have gaps between its marks, so its centre is a mean and needn't be a level. Weight in a distant band can pull a mark far out, and the centre too."]}, "run_times": {"this_property": ["Our DFT code, r²SCAN+rVV10 single point with density of states (6 atoms, 5×5×5 k-mesh, 1,210-point k-mesh for the density of states): 1.7 min on 16 vCPUs (Intel Xeon)."]}}